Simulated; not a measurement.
{"formula": "AuTeCl", "space_group": "P2_1/c", "property": "Bader charges", "method": {"name": "r²SCAN+rVV10, with Bader's analysis of the density", "program": "our DFT code", "known_error": "In our tests on over 100 crystals, our DFT code's and VASP's mean charges of an element differed by 0.01 e in the median, and by about 0.3 e at most, in perchlorates, where our DFT code's match a calculation with all the electrons."}, "notes": ["A Bader charge is not an oxidation state: in a salt it's usually smaller, and in an alloy it also counts how the atoms share the space.", "Our own script averages the atoms' charges, and gives any maximum of the density on a bond between two like atoms of a non-metal or metalloid to those atoms.", "The values leave out spin–orbit coupling."], "caution": "The crystal's structure or ground state is in some doubt; see the notes after the results.", "values": {"mean_charges_e": {"Au": 0.05, "Te": 0.46, "Cl": -0.51}, "mean_basin_volumes_Å3": {"Au": 22.6, "Te": 29.9, "Cl": 28.2}}, "structure": {"cell": {"a": 6.237, "b": 7.45, "c": 7.151, "beta": 104.02}, "sites": [["Au", "4e", 0.0264, 0.1344, 0.2606], ["Te", "4e", 0.2173, 0.6306, 0.9889], ["Cl", "4e", 0.3115, 0.1007, 0.0922]], "relaxed_in": "r²SCAN+rVV10", "starting_structure": "a calculated one from the Alexandria database"}, "ground_state": {"method": "r²SCAN+rVV10", "program": "our DFT code", "energy_above_hull_meV_per_atom": 0, "magnetic_order": "none"}, "notes_on_the_results": {"notes": ["The remaining notes are on the crystal's structure and ground state.", "In our tests on compounds of Rh, Ir, Pd, Pt or Au with oxygen or a halogen, so narrow a gap in r²SCAN+rVV10 was typically 45 to 65% narrower than HSE06's, which may itself be too wide."]}, "run_times": {"this_property": ["Our DFT code, r²SCAN+rVV10 single point with Bader charges (12 atoms, 120 k-points): 12 s on 16 vCPUs (Intel Xeon)."]}}